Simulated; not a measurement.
{"formula": "Ba6PdAu2", "space_group": "Pnnm", "property": "Bader charges", "method": {"name": "r²SCAN, with Bader's analysis of the density", "program": "our DFT code", "known_error": "In our tests on over 100 crystals, our DFT code's and VASP's mean charges of an element differed by 0.01 e in the median, and by about 0.3 e at most, in perchlorates, where our DFT code's match a calculation with all the electrons."}, "notes": ["A Bader charge is not an oxidation state: in a salt it's usually smaller, and in an alloy it also counts how the atoms share the space.", "Our own script averages the atoms' charges, and gives any maximum of the density on a bond between two like atoms of a non-metal or metalloid to those atoms.", "Electrons between the atoms, as in an electride, count as an atom's unless the density has a maximum there.", "The values leave out spin–orbit coupling."], "structure": {"cell": {"a": 7.665, "b": 8.145, "c": 13.852}, "sites": [["Ba", "4g", 0.2235, 0.3279, 0], ["Ba", "8h", 0.2374, 0.8356, 0.1623], ["Pd", "2a", 0, 0, 0], ["Au", "4f", 0, 0.5, 0.1761]], "relaxed_in": "r²SCAN", "starting_structure": "a calculated one from the Alexandria database"}, "values": {"mean_charges_e": {"Ba": 0.88, "Pd": -1.77, "Au": -1.76}, "mean_basin_volumes_Å3": {"Ba": 46.2, "Pd": 46.7, "Au": 54.3}}, "ground_state": {"method": "r²SCAN", "program": "our DFT code", "energy_above_hull_meV_per_atom": 0, "magnetic_order": "none"}, "run_times": {"this_property": ["Our DFT code, r²SCAN single point with Bader charges (18 atoms, 108 k-points): 1.7 min on 16 vCPUs (Intel Xeon)."]}}